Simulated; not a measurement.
{"series": "Ru(cyclo[CH2CHCHCHCHCH])(C6H6)* (C6H6 is benzene, C6H6), on the clean faces of conductors", "what_changes": "the face", "about": "These values are gathered from the members' own records, and the series may have further members that aren't given here. A pair of members is compared in the methods that have both. The methods disagree on it if two put it in opposite orders, each by more than any stated margin, and it's otherwise too close to tell if one is within that margin. Signs are counted likewise. A percentage is null where the mean size is within the margin. Agreement between methods doesn't show that they're right.", "quantities": [{"quantity": "the energy of Ru(solid) + 12 CH4(g) → Ru(cyclo[CH2CHCHCHCHCH])(C6H6)* + 17.5 H2(g), in eV", "methods_and_checks": ["Plane-wave PAW DFT. rev-vdW-DF2 made the structures and vibrations, from starts that learned potentials proposed, and r²SCAN+rVV10, optB88-vdW and RPBE are single points on those structures. optB88-vdW is close kin to rev-vdW-DF2, so their agreement shows little, and RPBE has no dispersion, so it binds large fragments too weakly. A star marks what is adsorbed. Each fragment is alone in its cell on a clean face, where a film that grows is crowded and rough. Energies are electronic, with no zero-point energy unless they say so. Against 9 binding energies of H, O and small molecules on Ru, Rh and Ir, derived from measurements, the mean absolute error was 0.33 eV (29% of the mean size) in rev-vdW-DF2, 0.49 (43%) in r²SCAN+rVV10, 0.33 (29%) in optB88-vdW and 0.29 (25%) in RPBE. In rev-vdW-DF2, all of them were too strong. RPBE's error is mostly that of NH₃ and two alkanes, which it binds too weakly or not at all. In rev-vdW-DF2, 7 differences between them of over 0.2 eV (0.61 on average) were 25% off, and 100% had the right sign. So rev-vdW-DF2 missed our pass mark (0.2 eV and 25%, with differences under 50% off and 85% right in sign). Trends between faces are barely tested. No measured case had a halogen, a precursor or a large ligand, or was on Mo or a compound. In all 26 whole reactions that were checked against tabulated enthalpies (of metal halides, carbonyls and RuO₄), all four methods put the way from the gaseous precursor to the film too far uphill, by a mean 1.6 to 1.9 eV a molecule (47% to 57% of the mean size). Their spread doesn't show this error, and how it's shared among the steps is unknown."], "members": [{"member": "CsCl-type RuSi(110)", "rev-vdW-DF2": 12.44, "r²SCAN+rVV10": 14.03, "optB88-vdW": 12.55, "RPBE": 16.78}, {"member": "Ru(0001)", "note": "It has a ring that lies on the slab, and holds its Ru by only one carbon, so it's well on the way to splitting.", "rev-vdW-DF2": 10.08, "r²SCAN+rVV10": 11.15, "optB88-vdW": 10.32, "RPBE": 15.01}, {"member": "Ru(10-11)", "note": "It has a ring that lies on the slab, and holds its Ru by only one carbon, so it's well on the way to splitting.", "rev-vdW-DF2": 8.9, "r²SCAN+rVV10": 9.96, "optB88-vdW": 9.08, "RPBE": 13.57}, {"member": "Ru(10-15)", "note": "It has a ring that lies on the slab, and holds its Ru by only one carbon, so it's well on the way to splitting.", "rev-vdW-DF2": 8.25, "r²SCAN+rVV10": 9.35, "optB88-vdW": 8.41, "RPBE": 12.78}, {"member": "RuAl(100)", "note": "In DFT 1 of its 4 starts didn't stay whole, and the lowest of those became Ru(C6H6)* + cyclo[CH2CHCHCHCHCH]*, so this minimum may be a high and short-lived one, whose energy is no guide to how strongly the face binds it.", "rev-vdW-DF2": 12.2, "r²SCAN+rVV10": 14.14, "optB88-vdW": 11.94, "RPBE": 15.23}, {"member": "RuAl(110)", "note": "It has a ring that lies on the slab, and holds its Ru by only one carbon, so it's well on the way to splitting.", "rev-vdW-DF2": 11.32, "r²SCAN+rVV10": 12.58, "optB88-vdW": 11.53, "RPBE": 15.53}], "agreement": {"margin": 0.05, "all methods but RPBE": {"on_each_member's_sign": {"agree": 6, "disagree": 0}, "on_each_pair's_order": {"agree": 14, "disagree": 1}}, "all methods": {"on_each_member's_sign": {"agree": 6, "disagree": 0}, "on_each_pair's_order": {"agree": 13, "disagree": 2}}, "r²SCAN+rVV10 against rev-vdW-DF2": {"on_each_member's_sign": {"agree": 6, "disagree": 0}, "on_each_pair's_order": {"agree": 14, "disagree": 1}, "mean_difference": 1.34, "mean_absolute_difference_as_percent_of_the_mean_size": 12.7, "mean_absolute_difference_in_changes_between_members_as_percent_of_their_mean_size": 19.1}, "optB88-vdW against rev-vdW-DF2": {"on_each_member's_sign": {"agree": 6, "disagree": 0}, "on_each_pair's_order": {"agree": 15, "disagree": 0}, "mean_difference": 0.107, "mean_absolute_difference_as_percent_of_the_mean_size": 1.8, "mean_absolute_difference_in_changes_between_members_as_percent_of_their_mean_size": 8.8}, "RPBE against rev-vdW-DF2": {"on_each_member's_sign": {"agree": 6, "disagree": 0}, "on_each_pair's_order": {"agree": 14, "disagree": 1}, "mean_difference": 4.29, "mean_absolute_difference_as_percent_of_the_mean_size": 40.7, "mean_absolute_difference_in_changes_between_members_as_percent_of_their_mean_size": 34.5}}}]}